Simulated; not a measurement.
{"formula": "Bi2NiRuO8", "space_group": "Cmmm", "property": "band gap", "method": {"name": "HSE06, without phonons or spin–orbit coupling", "program": "dft", "known_error": "In our tests on 44 magnetic insulators of 3d metals, HSE06 missed the measured gap, mostly an edge of absorption, by 0.7 eV on average, and was usually too wide."}, "notes": ["Whether the gap is direct is judged in the zone of the magnetic cell, which is twice as large as the crystal's primitive cell and folds its bands.", "Spin–orbit coupling, which is left out, may narrow or close this gap.", "In our tests on 266 insulators with bismuth, it took 0.45 eV off the gap in the median, and up to 1.7.", "An atomic sphere holds only a third to three quarters of a 4d or 5d ion's spin.", "The remaining notes are on the crystal's structure and ground state.", "The magnetic orders were compared without spin–orbit coupling, which is strong on Ru, and can change which is lowest.", "r²SCAN+U can choose the wrong magnetic order, or give one to a crystal that really has none."], "caution": "Some of these results are doubtful; see the notes after them.", "values": {"band_gap_eV": 0.87, "gap_type": "indirect", "least_direct_gap_eV": 1.07, "band_gap_with_spin_orbit_eV": null, "sizes_of_the_largest_moments_within_atomic_spheres_μB": {"Ni": 1.68, "Ru": 1.23}}, "structure": {"cell": {"a": 6.623, "b": 6.685, "c": 6.612}, "sites": [["Bi", "4k", 0, 0, 0.246], ["Ni", "2b", 0.5, 0, 0], ["Ru", "2c", 0.5, 0, 0.5], ["O", "4i", 0, 0.2033, 0], ["O", "4j", 0, 0.2071, 0.5], ["O", "8o", 0.3179, 0, 0.2627]], "relaxed_in": "r²SCAN+U (U = 2.4 eV on Ni)", "starting_structure": "a calculated one from the Alexandria database"}, "ground_state": {"method": "r²SCAN+U", "program": "dft", "energy_above_hull_meV_per_atom": 55, "band_gap_eV": 0.26, "band_gap_with_spin_orbit_eV": 0.28, "magnetic_order": "antiferromagnetic"}, "notes_on_the_results": {"notes": ["HSE06 can hold up moments and open a false gap in a compound of a 4d or 5d metal that is really a metal, as many ruthenates and molybdates are.", "HSE06 with spin–orbit coupling isn't set up here for magnets. The change that the coupling makes in r²SCAN+U would leave a gap of 0.89 eV, but what it does to this partly filled shell there needn't hold in HSE06.", "The remaining notes are on the crystal's structure and ground state.", "In its magnetic order, a distortion shifts atoms by up to 0.03 Å, which is averaged out in the structure that is given."]}, "run_times": {"this_property": ["HSE06 single point with band energies, 3 runs (24 atoms, 30 k-points, spin-polarised): from 47 s (bands at 5 k-points) to 59 s (bands at 10 k-points) on 16 vCPUs (AMD EPYC), summing to 2.7 min.", "PBEsol+U single point, 6 runs (24 atoms, 12 k-points, spin-polarised): 6 to 14 s each on 4 vCPUs (AMD EPYC), summing to 72 s.", "PBEsol+U search for the lowest filling of the orbitals (24 atoms, 12 k-points, spin-polarised, light settings): 40 s on 4 vCPUs (AMD EPYC).", "Together these used 51 vCPU-minutes."]}}